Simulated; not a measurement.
{"formula": "NaGaO2", "space_group": "R-3m", "property": "relaxed structure and formation energy", "method": {"name": "r²SCAN", "program": "dft", "known_error": "On oxides and halides in our tests, it missed measured formation enthalpies by 0.07 eV per atom and volumes by 1% on average. Its competing phases and elements may have used one too. Put on one zero, their energies agreed within 0.13 meV per atom in nine of ten, but about one magnetic run in fifty ended in another state."}, "notes": ["A learned potential took the relaxation's first steps, and DFT finished it. No distortion of lower symmetry was looked for, except any that an order of spins or orbitals brings, so the crystal may be unstable against one.", "The hull is built from a list of measured and predicted phases of these elements, in the same method. Most of those were relaxed by a learned potential and then loosely by DFT, which in a few left the potential's cell as it was.", "The formation energy is relative to bcc Na, α-Ga and O₂ molecules.", "The gap in r²SCAN is typically 20 to 30% too narrow, by our tests."], "values": {"formation_energy_eV_per_atom": -2.044, "energy_above_hull_meV_per_atom": 16, "cohesive_energy_eV_per_atom": 4.44, "band_gap_eV": 4.04, "gap_is_direct": false, "least_direct_gap_eV": 4.22, "density_g_per_cm3": 5.08, "volume_Å3_per_atom": 10.2, "magnetic_order": "none", "dimensions_of_bonding": 3, "is_polar": false, "nearest_neighbours_Å": {"Ga–O": 2.02, "Na–O": 2.35}, "neighbours": {"Na": "6 O at 2.35 Å [NaO₆ octahedron, angles 79 to 101°]", "Ga": "6 O at 2.02 Å [GaO₆ octahedron, angles 85 to 95°]", "O": "3 Ga at 2.02 Å and 3 Na at 2.35 Å"}, "shortest_distances_of_other_pairs_Å": {"Na–Na": 2.98, "Ga–Ga": 2.98, "Na–Ga": 3.17}, "lowest_mixture_of_other_formulas": [{"formula": "NaGa5O8", "space_group": "P4_332", "share_of_atoms": 0.5, "formation_energy_eV_per_atom": -2.072, "structure_is_from": "OQMD"}, {"formula": "Na3GaO3", "space_group": "P-1", "share_of_atoms": 0.5, "formation_energy_eV_per_atom": -1.812, "structure_is_from": "OQMD"}], "energy_above_that_mixture_meV_per_atom": -102}, "measured": ["Measured on NaGaO2 (β-NaFeO2 type, Pna21): density 3.91 g/cm³.", "Measured on NaGaO2 (Pna21): volume 13.12 Å³/atom (diffraction)."], "structure": {"cell": {"a": 2.977, "c": 15.946}, "sites": [["Na", "3a", 0, 0, 0], ["Ga", "3b", 0, 0, 0.5], ["O", "6c", 0, 0, 0.2328]], "relaxed_in": "r²SCAN", "before_relaxation": {"source": "a calculated one from the Materials Cloud three-dimensional crystals database, as copied in the data set Massive Atomic Diversity", "space_group": "R-3m", "cell": {"a": 2.986, "c": 16.028}, "sites": [["Na", "3a", 0, 0, 0], ["Ga", "3b", 0, 0, 0.5], ["O", "6c", 0, 0, 0.2327]]}}, "notes_on_the_results": {"notes": ["Through its 6 O, Na shares edges with 6 Na and 6 Ga, and corners with 6 Ga. Through its 6 O, Ga shares edges with 6 Na and 6 Ga, and corners with 6 Na.", "The crystal lies 16 meV per atom above another structure of this formula, a measured one (COD 1535667) in space group Pna2_1. That structure has a formation energy of −2.060 eV per atom and 13.1 Å³ per atom, and is listed with 16 atoms in its primitive cell. On its own mesh of k-points, that structure's gap is 3.6 eV in r²SCAN.", "The relaxed crystal is itself among the listed phases, one built by analogy with a form of NaInO₂.", "No moments survive from a start with parallel spins.", "The band gap is indirect, from a point near k = (0, 0.17, 0.73) to Γ. The least direct gap lies at Γ. Here k is in the reciprocal axes of the conventional cell."]}, "run_times": {"relaxation_and_ground_state": ["r²SCAN single point, 2 runs (4 atoms): 4 s (256 k-points, spin-polarised) and 7 s (1,323 k-points) on 4 vCPUs (Intel Xeon).", "r²SCAN relaxation (4 atoms, 256 k-points, 6 steps): 6 s on 4 vCPUs (Intel Xeon 6975P-C).", "r²SCAN single point with band energies, 3 runs (4 atoms, 256 k-points): from 5 s (bands at 11 k-points) to 6 s (bands at 14 k-points) on 4 vCPUs (AMD EPYC), summing to 17 s.", "Together these used 2.3 vCPU-minutes."]}}